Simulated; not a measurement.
{"formula": "NbNi2Ir", "space_group": "Pmmn", "property": "electric field gradients and quadrupole couplings", "method": {"name": "r²SCAN", "program": "our DFT code", "known_error": "These runs use's own PAW data, which differ from the ground state's."}, "notes": ["The gradients are for atoms at rest. Vzz is the tensor's principal value of largest size. A coupling is the size of eQVzz/h, for the isotope's tabulated quadrupole moment Q (Stone, IAEA, INDC(NDS)-0833, 2021).", "Spin–orbit coupling is left out, which can move the gradients at and beside Ir. In our tests it moved some heavy elements' by next to nothing, and Bi's in Bi₂Se₃ by over half."], "caution": "Some of these results are doubtful; see the notes after them.", "values": {"sites": {"Nb": {"Vzz_1e21_V_per_m2": 1.55, "asymmetry": 0.95, "isotope": "93Nb", "quadrupole_coupling_size_MHz": 12.0, "highest_NQR_line_MHz": 1.84}, "Ni": {"Vzz_1e21_V_per_m2": -0.36, "asymmetry": 0.65, "isotope": "61Ni", "quadrupole_coupling_size_MHz": 1.42, "highest_NQR_line_MHz": 0.756}, "Ir": {"Vzz_1e21_V_per_m2": 16.4, "asymmetry": 0.28, "Vzz_axis": "along b (towards a neighbouring Nb)", "isotope": "191Ir", "quadrupole_coupling_size_MHz": 324, "highest_NQR_line_MHz": 164}}}, "structure": {"origin_choice": 2, "cell": {"a": 4.266, "b": 5.309, "c": 4.618}, "sites": [["Nb", "2a", 0.25, 0.25, 0.1593], ["Ni", "4e", 0.25, 0.0013, 0.6571], ["Ir", "2b", 0.25, 0.75, 0.1851]], "relaxed_in": "r²SCAN", "starting_structure": "a calculated one from the Alexandria database"}, "ground_state": {"method": "r²SCAN", "program": "our DFT code", "energy_above_hull_meV_per_atom": 28, "magnetic_order": "none"}, "notes_on_the_results": {"notes": ["By Löwdin's projections in our DFT code, Ir's d orbitals hold 8.02 electrons, and dxy + dx²−y² − (dxz + dyz)/2 − dz² is +0.03, with z along the axis of Vzz. These counts move charge from anions to cations, so they compare only between sites with like neighbours, and to about 0.03 electron. A positive imbalance makes Vzz more positive, but uneven p orbitals, which aren't counted, often outweigh it.", "The gradient at Ir is less sure than the known error says.", "The gradient at Ni is less sure than the known error says. In our repeats of gradients over 0.3 × 10²¹ V/m² that passed our other checks, our DFT code's and VASP's sizes differed by over a quarter at 17 of 48 sites of Ni, against 4% of the sites of most other elements.", "At Nb and Ni, a coarser mesh of k-points may change the gradient by up to a quarter, or by 0.04 × 10²¹ V/m² where it is small.", "Where the asymmetry is near 1, Vzz's sign and axis say little.", "The remaining notes are on the crystal's structure and ground state.", "The crystal lies 28 meV per atom above another structure of this formula, one from OQMD in space group Cmcm."]}, "run_times": {"this_property": ["Our DFT code, r²SCAN single point with electric field gradients (8 atoms, 3,696 k-points): 57 s on 4 vCPUs (Intel Xeon).", "Our DFT code, r²SCAN single point with electric field gradients on a coarser k-mesh as a check (8 atoms, 1,760 k-points): 88 s on 4 vCPUs (Intel Xeon).", "Our DFT code, r²SCAN single point (8 atoms, 864 k-points): 33 s on 4 vCPUs (AMD EPYC).", "Together these used 12 vCPU-minutes."]}}